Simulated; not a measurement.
{"formula": "Sr6Bi2AsP", "space_group": "P2_1/c", "property": "Bader charges", "method": {"name": "r²SCAN+rVV10, with Bader's analysis of the density", "program": "our DFT code", "known_error": "In our tests on over 100 crystals, our DFT code's and VASP's mean charges of an element differed by 0.01 e in the median, and by about 0.3 e at most, in perchlorates, where our DFT code's match a calculation with all the electrons."}, "notes": ["A Bader charge is not an oxidation state: in a salt it's usually smaller, and in an alloy it also counts how the atoms share the space.", "Our own script averages the atoms' charges, and gives any maximum of the density on a bond between two like atoms of a non-metal or metalloid to those atoms.", "The values leave out spin–orbit coupling.", "The remaining notes are on the crystal's structure and ground state.", "Without spin–orbit coupling, the gap in r²SCAN+rVV10 of a compound of Pb, Bi or Po can be far wider than the real one, as it is in PbTe and Bi₂Te₃.", "With spin–orbit coupling a gap in r²SCAN+rVV10 is usually too narrow, so it needn't be nearer the real one than the gap without."], "structure": {"cell": {"a": 7.91, "b": 8.39, "c": 13.8, "beta": 124.96}, "sites": [["Sr", "4e", 0.136, 0.1923, 0.4429], ["Sr", "4e", 0.2541, 0.6968, 0.4422], ["Sr", "4e", 0.3669, 0.0479, 0.2524], ["Bi", "4e", 0.2286, 0.0711, 0.7499], ["As", "2a", 0, 0, 0], ["P", "2d", 0.5, 0, 0.5]], "relaxed_in": "r²SCAN+rVV10", "starting_structure": "a calculated one from the Alexandria database"}, "values": {"mean_charges_e": {"Sr": 1.39, "Bi": -2.06, "As": -2.1, "P": -2.13}, "mean_basin_volumes_Å3": {"Sr": 23.5, "Bi": 70.4, "As": 48.5, "P": 45.3}}, "ground_state": {"method": "r²SCAN+rVV10", "program": "our DFT code", "energy_above_hull_meV_per_atom": 4, "magnetic_order": "none"}, "run_times": {"this_property": ["Our DFT code, r²SCAN+rVV10 single point with Bader charges (20 atoms, 60 k-points): 24 s on 16 vCPUs (AMD EPYC)."]}}